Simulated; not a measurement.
{"formula": "HfNiPdAl", "space_group": "P-3m1", "property": "relaxed structure and formation energy", "method": {"name": "r²SCAN", "program": "dft", "known_error": "On alloys and other crystals with few anions or none in our tests, it missed measured formation enthalpies by 0.05 eV per atom and volumes by 1.5% on average. Its competing phases and elements may have used any of our builds. Put on one zero, their energies agreed within 0.13 meV per atom in nine of ten, but about one magnetic run in fifty ended in another state."}, "notes": ["A learned potential took the relaxation's first steps, and DFT finished it. No distortion of lower symmetry was looked for, except any that an order of spins or orbitals brings, so the crystal may be unstable against one.", "The values with spin–orbit coupling rest on a further run, with no atom moved. All the others leave it out.", "The hull is built from a list of measured and predicted phases of these elements, in the same method. Most of those were relaxed by a learned potential and then loosely by DFT, which in a few left the potential's cell as it was.", "In our tests the cohesive energies of 22 transition metals missed by 0.4 eV per atom on average, and a compound carries its elements' errors in proportion.", "The states at the Fermi level are averaged over about 0.1 eV.", "A label such as Al1 counts that element's sites, in the structure's order.", "Our list of phases has no other structure of this formula, so none was compared."], "structure": {"cell": {"a": 4.151, "c": 8.332}, "sites": [["Hf", "2d", "1/3", "2/3", 0.2325], ["Ni", "2d", "1/3", "2/3", 0.9211], ["Pd", "2d", "1/3", "2/3", 0.5941], ["Al", "1a", 0, 0, 0], ["Al", "1b", 0, 0, 0.5]], "relaxed_in": "r²SCAN", "before_relaxation": {"source": "a calculated one from the Open Quantum Materials Database", "space_group": "P-3m1", "cell": {"a": 4.192, "c": 8.28}, "sites": [["Hf", "2d", "1/3", "2/3", 0.2332], ["Ni", "2d", "1/3", "2/3", 0.9207], ["Pd", "2d", "1/3", "2/3", 0.5939], ["Al", "1a", 0, 0, 0], ["Al", "1b", 0, 0, 0.5]]}}, "values": {"formation_energy_eV_per_atom": -0.738, "energy_above_hull_meV_per_atom": 14, "cohesive_energy_eV_per_atom": 5.41, "band_gap_eV": 0.0, "states_at_fermi_level_per_eV_per_atom": 0.55, "unenhanced_sommerfeld_coefficient_mJ_per_K2_per_mol_of_atoms": 1.3, "density_g_per_cm3": 9.9, "volume_Å3_per_atom": 15.54, "magnetic_order": "none", "formation_energy_with_spin_orbit_eV_per_atom": -0.739, "band_gap_with_spin_orbit_eV": 0.0, "states_at_fermi_level_with_spin_orbit_per_eV_per_atom": 0.56, "dimensions_of_bonding": 3, "is_polar": false, "nearest_neighbours_Å": {"Ni–Al": 2.49, "Pd–Al": 2.52, "Hf–Ni": 2.59}, "neighbours": {"Hf": "4 Ni (1 at 2.59 and 3 at 2.72 Å), 4 Pd (3 at 2.80 and 1 at 3.01 Å) and 6 Al (3 at 3.08 and 3 at 3.27 Å)", "Ni": "3 Al at 2.49 Å, 4 Hf (1 at 2.59 and 3 at 2.72 Å), 1 Pd at 2.72 Å and 3 Ni at 2.73 Å", "Pd": "3 Al at 2.52 Å, 1 Ni at 2.72 Å, 4 Hf (3 at 2.80 and 1 at 3.01 Å) and 3 Pd at 2.86 Å", "Al1": "6 Ni at 2.49 Å and 6 Hf at 3.08 Å", "Al2": "6 Pd at 2.52 Å and 6 Hf at 3.27 Å"}, "lowest_mixture_of_other_formulas": [{"formula": "HfNiAl", "space_group": "P-62m", "share_of_atoms": 0.375, "formation_energy_eV_per_atom": -0.674, "structure_is_from": "the Materials Project"}, {"formula": "HfPd3", "space_group": "P6_3/mmc", "share_of_atoms": 0.25, "formation_energy_eV_per_atom": -0.881, "structure_is_from": "the Materials Project"}, {"formula": "Ni2HfAl", "space_group": "P6_3/mmc", "share_of_atoms": 0.25, "formation_energy_eV_per_atom": -0.653, "structure_is_from": "Alexandria"}, {"formula": "PdAl", "space_group": "P2_13", "share_of_atoms": 0.125, "formation_energy_eV_per_atom": -0.926, "structure_is_from": "the Materials Project"}], "energy_above_that_mixture_meV_per_atom": 14}, "notes_on_the_results": {"notes": ["The formation energy is relative to hcp Hf, ferromagnetic fcc Ni, fcc Pd (ferromagnetic in r²SCAN, unlike the real metal; the moments lower that metal by about 10 meV per Pd atom) and fcc Al.", "No lower state came from starting with parallel or opposed spins."]}, "run_times": {"relaxation_and_ground_state": ["The learned potential PET-OMat, first guess at the structure, which DFT may not use (8 atoms): 7 s on 4 vCPUs (Intel Xeon).", "r²SCAN single point, 9 runs (8 atoms): from 11 s (375 k-points, light settings) to 24 s (375 k-points, spin-polarised, light settings) on 4 vCPUs (Intel Xeon), summing to 2.5 min.", "r²SCAN single point, 4 runs (16 atoms, spin-polarised, light settings): from 10 s (225 k-points) to 27 s (250 k-points) on 16 vCPUs, summing to 63 s.", "r²SCAN relaxation, 2 runs (8 atoms, 5 steps): 7 s (375 k-points) and 8 s (882 k-points) on 16 vCPUs (AMD EPYC).", "r²SCAN single point with band energies (8 atoms, 450 k-points, bands at 212 k-points): 7 s on 16 vCPUs (AMD EPYC).", "r²SCAN single point with density of states (8 atoms, 196 k-points, 1,568-point k-mesh for the density of states): 23 s on 4 vCPUs (Intel Xeon).", "r²SCAN+SOC single point with density of states (8 atoms, 196 k-points, 1,568-point k-mesh for the density of states): 21 s on 16 vCPUs (Intel Xeon).", "Together these used 40 vCPU-minutes."]}}